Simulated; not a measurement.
{"formula": "KNiBr3", "space_group": "Pnma", "property": "band gap", "method": {"name": "HSE06, without phonons or spin–orbit coupling", "program": "dft", "known_error": "In our tests on 44 magnetic insulators of 3d metals, HSE06 missed the measured gap, mostly an edge of absorption, by 0.7 eV on average, and was usually too wide."}, "notes": ["Whether the gap is direct is judged in the zone of the magnetic cell, which is twice as large as the crystal's primitive cell and folds its bands.", "Excitations within a partly filled d shell can absorb light far below this gap.", "The remaining notes are on the crystal's structure and ground state.", "r²SCAN+U+rVV10 can choose the wrong magnetic order, or give one to a crystal that really has none."], "values": {"band_gap_eV": 3.43, "gap_type": "indirect", "least_direct_gap_eV": 3.47, "sizes_of_the_largest_moments_within_atomic_spheres_μB": {"Ni": 1.65, "Br": 0.13}}, "structure": {"cell": {"a": 9.067, "b": 3.865, "c": 14.814}, "sites": [["K", "4c", 0.0629, 0.25, 0.1733], ["Ni", "4c", 0.3427, 0.25, 0.9468], ["Br", "4c", 0.2252, 0.25, 0.7949], ["Br", "4c", 0.3237, 0.25, 0.5032], ["Br", "4c", 0.4775, 0.25, 0.0994]], "relaxed_in": "r²SCAN+U+rVV10 (U = 2.4 eV on Ni)", "starting_structure": "a guess, made by putting other elements into another crystal's structure, and relaxing or resizing it with learned potentials"}, "ground_state": {"method": "r²SCAN+U+rVV10", "program": "dft", "energy_above_hull_meV_per_atom": 4, "band_gap_eV": 2.5, "magnetic_order": "antiferromagnetic"}, "run_times": {"this_property": ["HSE06 single point with band energies (40 atoms, 6 k-points, bands at 7 k-points, spin-polarised): 5.1 min on 32 vCPUs (Intel Xeon)."]}}